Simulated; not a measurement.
{"formula": "Fr2LiMoF6", "space_group": "Fm-3m", "property": "band gap", "method": {"name": "HSE06, without phonons or spin–orbit coupling", "program": "dft", "known_error": "In our one test on a magnet of a 4d or 5d metal HSE06's gap was about 2 eV wider than the measured one, and in 44 magnetic insulators of 3d metals it missed by 0.7 eV on average."}, "notes": ["The least direct gap is taken within one spin.", "Excitations within a partly filled d shell can absorb light far below this gap.", "Spin–orbit coupling, which is left out, may change this gap.", "An atomic sphere holds only a third to three quarters of a 4d or 5d ion's spin.", "The remaining notes are on the crystal's structure and ground state.", "Nearly all the compounds of Fr from which the hull is built are copies of like elements' compounds, so a missing competing phase is likelier than usual.", "The gap in r²SCAN+U may be too narrow, but a U on Mo or W can also open a gap in a crystal that is really a metal.", "r²SCAN+U can choose the wrong magnetic order, or give one to a crystal that really has none."], "caution": "The crystal's structure or ground state is in some doubt; see the notes after the results.", "structure": {"cell": {"a": 8.822}, "sites": [["Fr", "8c", 0.25, 0.25, 0.25], ["Li", "4a", 0, 0, 0], ["Mo", "4b", 0.5, 0.5, 0.5], ["F", "24e", 0.2628, 0, 0]], "relaxed_in": "r²SCAN+U (U = 2.7 eV on Mo)", "starting_structure": "a guess, made by putting other elements into another crystal's structure, with its cell estimated from like compounds, by learned potentials and a fit to DFT's volumes"}, "values": {"band_gap_eV": 4.51, "gap_type": "between opposite spins", "valence_top_at": "X", "conduction_bottom_at": "Γ", "least_direct_gap_eV": 4.86, "least_direct_gap_at": "X", "band_gap_with_spin_orbit_eV": null, "sizes_of_the_largest_moments_within_atomic_spheres_μB": {"Mo": 1.78}}, "ground_state": {"method": "r²SCAN+U", "program": "dft", "energy_above_hull_meV_per_atom": 32, "band_gap_eV": 4.91, "band_gap_with_spin_orbit_eV": 4.82, "magnetic_order": "ferromagnetic", "kind_of_order_is_decided_in_this_method": false}, "notes_on_the_results": {"notes": ["The valence top is in the majority spin, and the conduction bottom in the other.", "HSE06 with spin–orbit coupling isn't set up here for magnets. The change that the coupling makes in r²SCAN+U would leave a gap of 4.42 eV, but what it does to this partly filled shell there needn't hold in HSE06.", "The remaining notes are on the crystal's structure and ground state.", "The magnetic order is undecided, since the lowest states are too close to rank with confidence.", "The gap depends on the order: in r²SCAN+U and on the same k-points, another state, with opposed spins and no net moment, has a gap that is 0.09 eV wider."]}, "run_times": {"this_property": ["HSE06 single point with band energies (10 atoms, 3×3×3 k-mesh, bands at 4 k-points, spin-polarised): 28 s on 16 vCPUs (Intel Xeon).", "PBEsol+U single point (10 atoms, 16 k-points, spin-polarised): 5 s on 4 vCPUs (Intel Xeon).", "HSE06 single point (10 atoms, 3×3×3 k-mesh, spin-polarised): 6 s on 16 vCPUs (AMD EPYC).", "Together these used 9.4 vCPU-minutes."]}}